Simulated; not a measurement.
{"formula": "Sn4GeTe4Se", "space_group": "R3m", "property": "electric field gradients and quadrupole couplings", "method": {"name": "r²SCAN+rVV10", "program": "dft", "known_error": "In our tests on 74 crystals, 83 quadrupole couplings of various elements lay typically 10% from the measured ones, and within 25% four times in five, though small ones can be far off."}, "notes": ["The gradients are for atoms at rest. Vzz is the tensor's principal value of largest size. A coupling is the size of eQVzz/h, for the isotope's tabulated quadrupole moment Q (Stone, IAEA, INDC(NDS)-0833, 2021). A site's number counts its element's sites in the structure's order.", "Spin–orbit coupling is left out, which can move the gradients at and beside Sn and Te. In our tests it moved some heavy elements' by next to nothing, and Bi's in Bi₂Se₃ by over half.", "The remaining notes are on the crystal's structure and ground state.", "The ground state's two gaps alone don't show whether spin–orbit coupling has inverted the bands.", "With spin–orbit coupling a gap in r²SCAN+rVV10 is usually too narrow, unless the bands are inverted, so it needn't be nearer the real one than the gap without."], "caution": "The crystal's structure or ground state is in some doubt; see the notes after the results.", "structure": {"cell": {"a": 4.357, "c": 54.724}, "sites": [["Sn", "3a", 0, 0, 0], ["Sn", "3a", 0, 0, 0.1933], ["Sn", "3a", 0, 0, 0.4033], ["Sn", "3a", 0, 0, 0.5966], ["Ge", "3a", 0, 0, 0.8021], ["Te", "3a", 0, 0, 0.1089], ["Te", "3a", 0, 0, 0.3023], ["Te", "3a", 0, 0, 0.7056], ["Te", "3a", 0, 0, 0.899], ["Se", "3a", 0, 0, 0.501]], "relaxed_in": "r²SCAN+rVV10", "starting_structure": "a calculated one from the Materials Project"}, "values": {"sites": {"Sn1": {"Vzz_1e21_V_per_m2": -1.47, "asymmetry": 0.0}, "Sn2": {"Vzz_1e21_V_per_m2": -1.25, "asymmetry": 0.0}, "Sn3": {"Vzz_1e21_V_per_m2": -1.55, "asymmetry": 0.0}, "Sn4": {"Vzz_1e21_V_per_m2": -1.85, "asymmetry": 0.0}, "Ge": {"Vzz_1e21_V_per_m2": -0.79, "asymmetry": 0.0, "Vzz_axis": "along c", "isotope": "73Ge", "quadrupole_coupling_size_MHz": 3.74, "highest_NQR_line_MHz": 0.624}, "Te1": {"Vzz_1e21_V_per_m2": -6.13, "asymmetry": 0.0}, "Te2": {"Vzz_1e21_V_per_m2": 2.7, "asymmetry": 0.0}, "Te3": {"Vzz_1e21_V_per_m2": 2.95, "asymmetry": 0.0}, "Te4": {"Vzz_1e21_V_per_m2": 2.08, "asymmetry": 0.0}, "Se": {"Vzz_1e21_V_per_m2": -7.53, "asymmetry": 0.0}}}, "ground_state": {"method": "r²SCAN+rVV10", "program": "dft", "energy_above_hull_meV_per_atom": 28, "magnetic_order": "none"}, "notes_on_the_results": {"notes": ["By Löwdin's projections, Ge's p orbital along the axis of Vzz holds 0.71 electrons, and the two across it 0.68 each on average. These counts move charge from anions to cations, so they compare only between sites with like neighbours, and to about 0.03 electron. In our tests an imbalance of under 0.2 electron followed the gradient poorly.", "The remaining notes are on the crystal's structure and ground state.", "In r²SCAN+rVV10, a gap as narrow as this crystal's is often half the real one, or less."]}, "run_times": {"this_property": ["r²SCAN+rVV10 single point with electric field gradients (10 atoms, 169 k-points): 43 s on 4 vCPUs (AMD EPYC).", "r²SCAN+rVV10 single point (10 atoms, 169 k-points): 51 s on 4 vCPUs (AMD EPYC).", "Together these used 6.3 vCPU-minutes."]}}